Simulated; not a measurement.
{"step": "MoO2I2* → MoOI2* + O*", "covered_by": "B*, 26 in the cell, or 23.2 a nm²", "face": "Mo(110)", "about": "Part of a network of reactions for the thermal atomic layer deposition of Mo on itself. The slab was cut from the crystal at rev-vdW-DF2's lattice (a = 3.149 Å), and is 6.7 Å thick, with its lowest 50% of atoms held. In rev-vdW-DF2's tests of this slab with Cl, CO and an adatom, a finer k-mesh than the energies' moved an energy of adsorption by up to 0.03 eV (1.5%), a wider cell (where the site was the same) by 0.02 eV (0.8%), and more held layers by 0.02 eV (0.9%), where the percentages are of those energies' mean size. ", "method": "Plane-wave PAW DFT in our DFT code. rev-vdW-DF2 made the structures and vibrations, from starts that learned potentials proposed, and r²SCAN+rVV10, optB88-vdW and RPBE are single points on those structures. optB88-vdW is close kin to rev-vdW-DF2, so their agreement shows little. RPBE has no dispersion, so it binds large fragments too weakly, to the slab and to each other. A star marks what is adsorbed. Energies are electronic, with no zero-point energy unless they say so. PET-MAD ran with D3 dispersion. The slab is Mo64, with its lowest 32 atoms held, in a cell of 1.12 nm² by 25 Å, with a dipole correction. Its k-mesh is 2×2 shifted for structures and 3×3 for energies, which are extrapolated from a Gaussian smearing of 0.2 eV. Each energy had a search for lower electronic states. rev-vdW-DF2's also tested for a magnet, and the other methods have spin only where it found one. In a bond or a structure the slab's atoms are marked (s) and the layer's (l), and z is from the slab's highest atom under the layer alone. Atoms count as bonded within 1.22 times the sum of their covalent radii plus 0.1 Å, and hollows of different stacking aren't told apart. Wavenumbers are with the slab held still, so by the reduced mass the stretch of a bond to one of its atoms is too low, by up to about half where that atom is much the lighter. The layer is held still too, so the stretch of a heavy atom's bond to one of its light atoms can be several times too low. The layer serves as the surface. Its atoms stay near their places in the lowest arrangement found in which all touch the slab, and none of the slab's moves by over about 1.8 Å. Each energy is taken against that layer alone. Whatever the equation names is added to the whole layer. Whether such a layer would form, or last at a process's temperature, isn't tested here. Each reactant and product is at its lowest found, in a cell of its own with the whole layer. But MoO2I2* was sought by landing the free molecule, so a lower form may lie behind a barrier. A path may pass through such a form, and the values still count from the given one.", "the_layer_alone_in_rev-vdW-DF2": {"copies_by_their_bonds": {"B to 3 Mo": 22, "B to 4 Mo": 4}, "contacts_of_bonding_length_between_copies": {"B–B": 40}}, "search": "The learned potential PET-MAD began 18 scans and 40 guesses with the bonds half made, and refined the lowest. DFT tried 2 of its lowest paths, and a lower one may exist. Moves between sites are taken to be faster than the step.", "known_errors": ["Against 15 barriers of small molecules on Ru, Rh, Ir and NiAl, derived from measurements (three are those of functionals that match molecular beams, one of them RPBE), the mean absolute error was 0.41 eV (46% of the mean size) in rev-vdW-DF2, 0.50 (55%) in r²SCAN+rVV10, 0.35 (39%) in optB88-vdW and 0.16 (18%) in RPBE. On average rev-vdW-DF2 put the 7 from the gas 0.56 eV (77%) too low, the 5 splittings on the surface 0.29 eV (31%) too low and the 3 recombinations 0.28 eV (22%) too high. In rev-vdW-DF2, 29 differences between them of over 0.2 eV (0.87 on average) were 58% off, and 86% had the right sign. So rev-vdW-DF2 missed our pass mark (0.2 eV and 25%, with differences under 50% off and 85% right in sign). RPBE met it. Trends between faces are barely tested. No measured case had a halogen, a precursor or a large ligand, or was on Mo or a silicide.", "In all 26 whole reactions that were checked against tabulated enthalpies (of metal halides, carbonyls and RuO₄), all four methods put the way from the gaseous precursor to the film too far uphill, by a mean 1.6 to 1.9 eV a molecule (47% to 57% of the mean size). Their spread doesn't show this error, and how it's shared among the steps is unknown.", "That check is of clean faces. Among spectators only two values were checked, water's binding among O on Ru and CO's barrier to burning among O on Rh (with 0.44 of a layer, against the measured 0.5), and the mean absolute error was 0.18 eV (20% of the mean size) in rev-vdW-DF2, 0.33 (37%) in r²SCAN+rVV10, 0.18 (21%) in optB88-vdW and 0.27 (30%) in RPBE. These are too few for a pass.", "A lower arrangement may exist. A fragment that is no step's reactant has seldom had such a start.", "Of 161 random states and tops on covered faces, a search twice as long from another seed found one lower by over 0.1 eV for 29 (18%), by 1.12 eV at most, and only a higher one for 25. It found one for 1 of the 2 that had none.", "In 14 random cases with no spin in the narrower cells, VASP's r²SCAN+rVV10 gave the saddles' heights over their two ends within 0.008 eV of this program's on average (1.0% of their mean size), and 0.04 eV at worst."], "outcome": "On the lowest proposed path DFT couldn't converge this step's saddle, so the barrier is only an estimate, which may be too high or too low. The top is no stationary point: DFT relaxed it with its reacting coordinates held where PET-MAD's path was highest, and with springs on any other bond within the adsorbate that was about to part. ", "top_above_the_reactants_eV": {"clean": {"rev-vdW-DF2": 0.42, "r²SCAN+rVV10": 0.45, "optB88-vdW": 0.4, "RPBE": 0.38}}, "top_above_the_free_molecule_eV": {"clean": {"rev-vdW-DF2": -5.86, "r²SCAN+rVV10": -6.55, "optB88-vdW": -5.74, "RPBE": -3.64}}, "in_rev-vdW-DF2": {"apart": {"MoO2I2*": "O to 1 B"}, "at_the_top": {"bonds_to_the_slab_Å": {"O5–B(l)": [1.36]}, "own_bonds_Å": {"Mo1–I2": 2.62, "Mo1–I3": 2.64, "Mo1–O4": 1.67, "Mo1–O5": 1.89}, "bader_charge_e": -0.52, "bader_charges_e": {"Mo1": 1.86, "I2": -0.17, "I3": -0.26, "O4": -0.67, "O5": -1.29}, "work_function_eV": {"the_layer_alone": 5.95, "with_it": 5.62}, "wavenumbers_cm-1": "23i 12 23 40 53 70 109 168 184 216 241 279 385 815 988", "structure_Å": "Mo1 0.00 0.00 4.09; I2 1.43 -2.13 4.58; I3 1.76 1.83 4.81; O4 -1.09 0.07 5.35; O5 -1.05 -0.78 2.72; B(l) -1.62 -0.58 1.50"}}, "notes": ["MoO2I2* is bound differently on the clean face (Mo to 4 Mo; I to 4 Mo (×2); O to 3 Mo (×2)), so the two faces' values are of unlike states.", "MoO2I2* is taken as it lands from the gas, with no full bond from its Mo to the slab. A form with one may be much lower, and may be the one in which it lands on another face.", "The two faces' tops are bound in unlike ways, so their difference includes a change of path."], "doubts": ["Some of these results are doubtful; see the notes after them."], "notes_on_the_results": {"doubts": ["On PET-MAD 109 of 112 starts of MoO2I2* on the clean face broke up, so it may split as it lands. Its state is only the lowest that stayed whole."]}, "run_times": ["a search for a fragment's layers with the learned potential PET-MAD (90 atoms): 1,291 s on 16 vCPUs (AMD EPYC).", "anneals by molecular dynamics, and relaxations with a learned potential, and not DFT (90 atoms): 108 s on one shared H100.", "relaxations with a learned potential, and not DFT (90 atoms): 1 s on one shared H100.", "rev-vdW-DF2 relaxation of a slab in our DFT code, 5 runs (90 atoms): 45 to 109 s each on 16 vCPUs (AMD EPYC, Intel Xeon).", "rev-vdW-DF2 single point on a slab in our DFT code, with a search for lower electronic states, 4 runs (90 to 95 atoms): 34 to 489 s each on 16 vCPUs (AMD EPYC, Intel Xeon).", "a search for a fragment's poses with the learned potential PET-MAD (95 atoms): 482 s on 16 vCPUs (Intel Xeon).", "a search for a step's saddles with the learned potential PET-MAD (95 atoms): 2,089 s on 16 vCPUs (AMD EPYC).", "rev-vdW-DF2 search for a saddle and its ends in our DFT code, with the learned potential PET-MAD choosing the steps (95 atoms): 5,969 s on 16 vCPUs (AMD EPYC).", "r²SCAN+rVV10 single point on a slab in our DFT code, with a search for lower electronic states, 2 runs (90 to 95 atoms): 185 to 268 s each on 16 vCPUs (AMD EPYC, Intel Xeon).", "optB88-vdW single point on a slab in our DFT code, with a search for lower electronic states, 2 runs (90 to 95 atoms): 60 to 79 s each on 16 vCPUs (AMD EPYC, Intel Xeon).", "RPBE single point on a slab in our DFT code, with a search for lower electronic states, 2 runs (90 to 95 atoms): 113 to 146 s each on 16 vCPUs (AMD EPYC, Intel Xeon).", "rev-vdW-DF2 force constants of an adsorbate by finite differences in our DFT code (95 atoms): 533 s on 16 vCPUs (AMD EPYC)."]}